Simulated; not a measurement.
{"formula": "RhSnS", "space_group": "P2_1/c", "property": "refractive index and optical absorption", "method": {"name": "r²SCAN by independent particles, moved to HSE06's gap, without excitons, local fields, phonons or spin–orbit coupling", "program": "dft", "known_error": "In our tests on 54 crystals with direct gaps over 1.2 eV, it missed the refractive index measured below the gap by 3% on average, while Abbe numbers were about a quarter too high, and absorption near the edge was often only half the measured."}, "notes": ["The onsets share the error of HSE06's gap. In our tests on 13 compounds of Ru, Rh or Os without moments, to which it gave under 2.3 eV, HSE06's gap was always wider than the measured one, by 0.35 eV on average.", "Coordinates of k are in the reciprocal axes of the conventional cell."], "caution": "The crystal's structure or ground state is in some doubt; see the notes after the results.", "structure": {"cell": {"a": 6.234, "b": 6.208, "c": 6.264, "beta": 111.93}, "sites": [["Rh", "4e", 0.2024, 0.0128, 0.1945], ["Sn", "4e", 0.3516, 0.6319, 0.1272], ["S", "4e", 0.1499, 0.1313, 0.8186]], "relaxed_in": "r²SCAN", "starting_structure": "a calculated one from the Alexandria database"}, "values": {"refractive_index_at_long_wavelengths": 4.53, "electronic_permittivity": 20.5, "refractive_index_at_589_nm": 4.48, "refractive_index_at_589_nm_by_polarisation": {"at 49° from c": 3.67, "at 27° from a": 4.8, "along b": 4.93}, "birefringence_at_long_wavelengths": 0.283, "birefringence_at_589_nm": 1.264, "abbe_number": null, "onset_of_direct_absorption_at_1_per_μm_eV": 0.93, "onset_above_band_gap_eV": 0.38, "onset_of_direct_absorption_at_10_per_μm_eV": 1.2, "direct_absorption_at_589_nm_per_μm": 38, "efficiency_of_an_ideal_solar_cell_0.5_μm_thick_by_direct_absorption_percent": 13.2}, "ground_state": {"method": "r²SCAN", "program": "dft", "energy_above_hull_meV_per_atom": 0, "magnetic_order": "none"}, "notes_on_the_results": {"notes": ["Every transition is moved up by 0.29 eV, which makes the least direct gap 0.90 eV, as in HSE06. The band gap in HSE06 is 0.55 eV, and without phonons nothing is absorbed between the two.", "The transition across r²SCAN's least direct gap, at a point near k = (0.42, 0.49, −0.53), is weak: its Kane energy 2|p|²/m is 0.26 eV, as a mean over polarisations. Several states lie at each end, and the Kane energy is summed over those at one end. The first transition at that point whose mean Kane energy is 1 eV or more lies 0.57 eV higher.", "Some polarisation reaches 1 per μm at 0.91 eV, and at 1.06 eV all of them do, a spread of 0.15 eV. The first polarisation lies nearly perpendicular to the bc plane and the last along b, 90° apart.", "Up to 8 eV, the mean ε₂, smoothed, has a peak of 20 at 2.7 eV.", "Light of 589 nm lies above the direct gap, so the index there is the real part of a complex one, which we haven't tested and which can change fast with the wavelength. The mean index doesn't rise from 656 nm to 486, where it is 4.61 and 4.39, so it has no Abbe number.", "Sunlight (AM1.5G) offers 64.8 mA/cm² above the band gap of 0.55 eV, of which a film 500 nm thick on a mirror, with no reflection at its front, absorbs 50.9 by direct transitions. With only the radiative loss of a perfect absorber with that gap, a film's efficiency would be 13.2%.", "The remaining notes are on the crystal's structure and ground state.", "In r²SCAN, a gap as narrow as this crystal's is often half the real one, or less."]}, "run_times": {"this_property": ["HSE06 single point with band energies, 2 runs (12 atoms, 72 k-points): 49 s (bands at 9 k-points) and 52 s (bands at 5 k-points) on 16 vCPUs (AMD EPYC).", "HSE06 single point (12 atoms, 72 k-points): 73 s on 16 vCPUs (AMD EPYC).", "r²SCAN single point with independent-particle optics, 2 runs (12 atoms, 150 k-points): 33 s (1 k-point for the optics, 37 empty bands) and 30 min (65 empty bands) on 4 vCPUs (AMD EPYC).", "Together these used 2.8 vCPU-hours."]}}